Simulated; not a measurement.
{"formula": "BaHI3O9", "space_group": "P2_1/c", "property": "point defect", "of": {"defect": "H vacancy"}, "method": {"name": "HSE06 supercell at one k-point, with the atoms held where r²SCAN left them after a search in PBEsol, and corrected for its size", "program": "VASP 6.6.1, with our DFT code for the band gap and the permittivities, and pydefect 0.10.1 for the correction", "known_error": "This sort of defect wasn't checked systematically, but donors' levels deeper than 0.1 eV were 0.3 eV from measured ones on average, and anion vacancies' 0.5 eV; it binds localised holes less deeply than our study in r²SCAN, by up to 2 eV in the widest gaps."}, "notes": ["Charges from +1 to −1 were calculated, in a supercell of 112 atoms whose images lie 11.2 Å apart. There, at one mean-value k-point, away from Γ, VASP relaxed five defect structures with PBEsol, and then, with r²SCAN, the best at each charge that the defect held. A relaxation stops, often at its first step in the second functional, once it is predicted to gain under 4 meV more in the first or 8 meV in the second, and that gain is counted. One that runs out of steps may have up to 50 meV left. The size correction (after Kumagai and Oba) uses a static permittivity of 9.0 to 11.4 by axis.", "The study in r²SCAN has these doubts, which the hybrid hasn't tested. A second hole may bond the O that has lost its H to a neighbouring anion, and the search began from few such forms, if any. In our runs in r²SCAN, over fifteen H vacancies on O or N relaxed to such a bond, and most of those were positive up to 1 or 2 eV above the valence-band top. So here a stable positive charge may be missing, or its level too low.", "The remaining notes are on the crystal's structure and ground state.", "The gap in r²SCAN is typically 20 to 30% too narrow, by our tests.", "With spin–orbit coupling a gap in r²SCAN is usually too narrow, so it needn't be nearer the real one than the gap without."], "caution": "Some of these results are doubtful; see the notes after them.", "values": {"host_band_gap_eV": 4.74, "stable_charges": [1, 0, -1], "further_charges_may_be_stable": true, "transition_levels": [{"charges": "+1/0", "above_valence_band_eV": 0.87, "below_conduction_band_eV": 3.87}, {"charges": "0/-1", "above_valence_band_eV": 0.87, "below_conduction_band_eV": 3.87}]}, "structure": {"cell": {"a": 7.793, "b": 8.038, "c": 13.849, "beta": 92.76}, "sites": [["Ba", "4e", 0.1513, 0.2041, 0.001], ["H", "4e", 0.2817, 0.6635, 0.6759], ["I", "4e", 0.0299, 0.5095, 0.2318], ["I", "4e", 0.3219, 0.6696, 0.9667], ["I", "4e", 0.4335, 0.2054, 0.2715], ["O", "4e", 0.0071, 0.1889, 0.6701], ["O", "4e", 0.0527, 0.5469, 0.6526], ["O", "4e", 0.1623, 0.1031, 0.3287], ["O", "4e", 0.1804, 0.5526, 0.0415], ["O", "4e", 0.2329, 0.6277, 0.4874], ["O", "4e", 0.3375, 0.7019, 0.7367], ["O", "4e", 0.3378, 0.1005, 0.8045], ["O", "4e", 0.4031, 0.2152, 0.1421], ["O", "4e", 0.485, 0.1758, 0.4524]], "relaxed_in": "r²SCAN", "starting_structure": "a measured one from the Crystallography Open Database"}, "ground_state": {"method": "r²SCAN", "program": "our DFT code", "energy_above_hull_meV_per_atom": 0, "magnetic_order": "none"}, "notes_on_the_results": {"notes": ["VASP then ran HSE06 on four of the defect's structures and on the perfect cell, with the atoms held. Those are the states that were stable in r²SCAN or might become so, and the hybrid hasn't tested any other charge. The valence-band top is the perfect cell's highest level, moved by r²SCAN's step from its k-point to the true top, and the gap of 4.7 eV is HSE06's by our DFT code. These values leave out spin–orbit coupling, which narrows the ground state's gap by 0.11 eV.", "As the Fermi level rises through the gap, the defect's charge goes from +1 to 0, then −1. (+1/0) lies 0.87 eV above the valence-band top and 3.87 eV below the conduction-band bottom. (0/−1) lies 0.87 eV above the valence-band top and 3.87 eV below the conduction-band bottom.", "Counting from the valence-band top, the study from r²SCAN's energies, in the same gap, has (+1/0) unsettled at 0.42 eV; (0/−1) at 1.43 eV. That study's energy at a charge of 0 isn't plain r²SCAN's, whose self-interaction tends to spread a carrier. The trapped hole's energy is taken from its orbital, as calculated in the same structure without that carrier.", "At a charge of −1, its nearest O (at first 0.98 Å away) moves by under 0.05 Å on average. At a charge of 0, with one unpaired electron and 69% of the atoms' spin on three O and one I, its nearest O (at first 0.98 Å away) moves by under 0.05 Å on average. At a charge of +1, its nearest O (at first 0.98 Å away) moves about 0.1 Å outwards.", "With self-interaction taken out, the study in r²SCAN traps a hole 1.43 eV from the valence-band top, at a charge of 0. Methods can differ by half an eV or more on such a carrier, even on one structure.", "The charge 0 is stable by only 0.01 eV, which is within this method's error, so it may not be stable at all. In the study in r²SCAN, the last hole at a charge of +1 is bound hardly more deeply, if at all, than one that traps itself in the perfect crystal, which gains 0.67 eV with its self-interaction avoided. So it may belong or pass to the host, and that charge may not be stable. HSE06 often makes so wide a gap too narrow, by a few tenths of an eV or, in the widest, by over 2 eV, so levels may lie further from one edge or both than is given, and one just inside the true gap may be missed.", "The remaining notes are on the crystal's structure and ground state.", "The ground state's band edges weren't searched for again with spin–orbit coupling, so its gap with that may be too wide."]}, "run_times": {"this_property": ["Our DFT code, r²SCAN single point (56 atoms, 12 k-points): 9 s on 16 vCPUs (AMD EPYC).", "Our DFT code, HSE06 single point with band energies (56 atoms, 8 k-points, bands at 2 k-points): 4.8 min on 32 vCPUs (AMD EPYC).", "Our DFT code, r²SCAN single point with band energies (56 atoms, 24 k-points, bands at 4 k-points): 20 s on 16 vCPUs (AMD EPYC).", "Our DFT code, r²SCAN DFPT Γ-point phonons, permittivity and Born charges with their ground state (56 atoms, 12 k-points, further k-points of its own for the field's response): 9.4 min on 16 vCPUs (Intel Xeon).", "pydefect, finite-size charge corrections, 12 runs: 2 to 3 s each on 4 vCPUs, summing to 26 s.", "Its runs, timed or not, include those on the perfect crystal, and the semilocal search for the defect's structures."]}}